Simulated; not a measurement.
{"formula": "Cs2RbLaF6", "space_group": "P2_1/c", "property": "effective masses", "method": {"name": "r²SCAN without spin–orbit coupling or phonons, as the bare bands' conductivity masses, averaged over each edge's carriers at 300 K", "program": "The DFT code and BoltzTraP2 26.3.1", "known_error": "We have no test on bands as narrow as its holes', whose masses depend strongly on the functional, and whose real carriers often hop as small polarons, while in our tests the electrons' masses of 12 semiconductors were 8% off HSE06's."}, "notes": ["A carrier's mass is the harmonic mean over directions.", "The distance to the next band is the least at one k-point, among the states within 0.1 eV of the edge.", "The remaining notes are on the crystal's structure and ground state.", "The gap of a halide in r²SCAN is typically 25 to 35% too narrow, by our tests."], "structure": {"cell": {"a": 6.924, "b": 7.071, "c": 11.96, "beta": 125}, "sites": [["Cs", "4e", 0.2354, 0.0416, 0.7484], ["Rb", "2a", 0, 0, 0], ["La", "2d", 0.5, 0, 0.5], ["F", "4e", 0.1892, 0.1892, 0.4572], ["F", "4e", 0.2583, 0.7361, 0.4446], ["F", "4e", 0.3645, 0.039, 0.2726]], "relaxed_in": "r²SCAN", "starting_structure": "a calculated one from the Alexandria database"}, "values": {"electron_mass_mₑ": 0.51, "electron_masses_by_direction_mₑ": {"at 4° from the normal to the ab plane": 0.5, "along b": 0.51, "at 4° from a": 0.52}, "electron_density_of_states_mass_mₑ": 0.51, "effective_density_of_conduction_states_at_300_K_per_cm3": 9e+18, "conduction_bottom_at": "Γ", "distance_to_the_next_conduction_band_eV": 0.6, "hole_mass_mₑ": 6.5, "hole_masses_by_direction_mₑ": {"along a": 5.5, "along b": 5.7, "normal to the ab plane": 9.6}, "hole_density_of_states_mass_mₑ": 19, "effective_density_of_valence_states_at_300_K_per_cm3": 2e+21, "valence_top_at": "Γ", "distance_to_the_next_valence_band_eV": 0.0}, "ground_state": {"method": "r²SCAN", "program": "dft", "energy_above_hull_meV_per_atom": 23, "magnetic_order": "none"}, "notes_on_the_results": {"notes": ["Two bands meet at the valence top, to within 5 meV."]}, "run_times": {"this_property": ["r²SCAN single point with band energies, 5 runs (20 atoms, 24 k-points): from 17 s (bands at 39 k-points) to 61 s (bands at 320 k-points) on 16 vCPUs (Intel Xeon), summing to 3.4 min.", "BoltzTraP2, band interpolation and Boltzmann transport (20 atoms, 19 bands, 535 irreducible k-points): 6 s on 4 vCPUs (AMD EPYC).", "Together these used 55 vCPU-minutes."]}}